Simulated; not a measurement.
{"formula": "NiMnF6", "space_group": "R-3", "property": "Bader charges", "method": {"name": "r²SCAN+U (U = 2.4 eV on Ni and 1.7 eV on Mn), with Bader's analysis of the density", "program": "our DFT code", "known_error": "In our tests on over 100 crystals, our DFT code's and VASP's mean charges of an element differed by 0.01 e in the median, and by about 0.3 e at most, in perchlorates, where our DFT code's match a calculation with all the electrons."}, "notes": ["A Bader charge is not an oxidation state: in a salt it's usually smaller, and in an alloy it also counts how the atoms share the space.", "Our own script averages the atoms' charges, and gives any maximum of the density on a bond between two like atoms of a non-metal or metalloid to those atoms.", "The remaining notes are on the crystal's structure and ground state.", "In our tests on five chlorides and bromides, the gap in r²SCAN with a U was up to 1.5 eV too narrow. We have tested no fluoride, whose gap may be several eV too narrow.", "r²SCAN+U can choose the wrong magnetic order, or give one to a crystal that really has none."], "structure": {"cell": {"a": 4.905, "c": 13.206}, "sites": [["Ni", "3a", 0, 0, 0], ["Mn", "3b", 0, 0, 0.5], ["F", "18f", 0.0185, 0.3796, 0.2462]], "relaxed_in": "r²SCAN+U (U = 2.4 eV on Ni and 1.7 eV on Mn)", "starting_structure": "a calculated one from the Materials Cloud three-dimensional crystals database, as copied in the data set Massive Atomic Diversity"}, "values": {"mean_charges_e": {"Ni": 1.58, "Mn": 2.29, "F": -0.65}, "mean_basin_volumes_Å3": {"Ni": 8.6, "Mn": 6.2, "F": 12.8}}, "ground_state": {"method": "r²SCAN+U", "program": "our DFT code", "energy_above_hull_meV_per_atom": 0, "magnetic_order": "ferromagnetic"}, "run_times": {"this_property": ["Our DFT code, r²SCAN+U single point with Bader charges (8 atoms, 8×8×8 k-mesh, spin-polarised): 30 s on 4 vCPUs (AMD EPYC)."]}}